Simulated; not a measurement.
{"formula": "Tl4SiS4", "space_group": "Cc", "property": "point defect", "of": {"defect": "Si vacancy"}, "method": {"name": "r²SCAN+rVV10 supercell at one k-point, searched from several starting structures in PBEsol, corrected for its size, and set against HSE06's band edges", "program": "VASP 6.6.1, with our DFT code for the band edges and the permittivity, and pydefect 0.10.1 for the correction"}, "notes": ["Charges from +2 to −4 were calculated, in a supercell of 54 atoms whose images lie 11.2 Å apart. There, at one mean-value k-point, away from Γ, VASP relaxed 56 defect structures with PBEsol, and then, with r²SCAN+rVV10, the best at each charge that the defect held. A relaxation stops, often at its first step in the second functional, once it is predicted to gain under 4 meV more in the first or 8 meV in the second, and that gain is counted. One that runs out of steps may have up to 50 meV left. The size correction (after Kumagai and Oba) uses a static permittivity of 20 to 35 by axis.", "The remaining notes are on the crystal's structure and ground state.", "The gap in r²SCAN+rVV10 is typically 20 to 30% too narrow, by our tests.", "With spin–orbit coupling a gap in r²SCAN+rVV10 is usually too narrow, so it needn't be nearer the real one than the gap without."], "values": {"host_band_gap_eV": 2.44, "stable_charges": [2, 0, -2, -4], "further_charges_may_be_stable": true, "transition_levels": [{"charges": "+2/0", "above_valence_band_eV": 0.73, "below_conduction_band_eV": 1.72}, {"charges": "0/-2", "above_valence_band_eV": 1.09, "below_conduction_band_eV": 1.36}, {"charges": "-2/-4", "above_valence_band_eV": 1.55, "below_conduction_band_eV": 0.89}], "formation_energy_with_fermi_level_at_valence_band_top_eV": {"+2": -0.67, "+1": 0.21, "0": 0.78, "-2": 2.96, "-4": 6.06}, "formation_energy_with_fermi_level_in_mid_gap_eV": 0.51, "growth_for_these_energies": {"favours_the_defect": "most", "chemical_potentials_from_elements_at_0_K_eV": {"Si": -3.0}, "in_equilibrium_with": ["solid TlS from the Materials Project"]}, "opposite_growth": {"chemical_potentials_from_elements_at_0_K_eV": {"Si": 0.0}, "in_equilibrium_with": ["elemental Si"], "adds_to_formation_energy_eV": 3.0}, "capture_of_a_carrier": {"charge_before": 2, "captures": "electron", "zero_phonon_line_eV": 1.56, "relaxation_energy_eV": 1.11, "mean_phonon_energy_meV": null, "huang_rhys_factor": null, "classical_barrier_to_nonradiative_capture_eV": null, "emission_peak_if_radiative_eV": null, "emission_width_at_300_K_eV": null}}, "structure": {"cell": {"a": 12.526, "b": 11.184, "c": 7.513, "beta": 112.79}, "sites": [["Tl", "4a", 0, -0.0022, 0], ["Tl", "4a", 0.0902, 0.2909, 0.4738], ["Tl", "4a", 0.1625, 0.374, 0.9953], ["Tl", "4a", 0.2967, 0.1133, 0.9042], ["Si", "4a", 0.3731, 0.2102, 0.4487], ["S", "4a", 0.2066, 0.1475, 0.2644], ["S", "4a", 0.3523, 0.3484, 0.6271], ["S", "4a", 0.456, 0.2779, 0.2709], ["S", "4a", 0.4693, 0.0641, 0.6211]], "relaxed_in": "r²SCAN+rVV10", "starting_structure": "a calculated one from the Materials Project"}, "ground_state": {"method": "r²SCAN+rVV10", "program": "our DFT code", "energy_above_hull_meV_per_atom": 0, "magnetic_order": "none"}, "notes_on_the_results": {"notes": ["Aligned by the mean electrostatic potential, HSE06's valence-band top lies 0.21 eV below r²SCAN+rVV10's, and its conduction-band bottom 0.12 eV above r²SCAN+rVV10's, whose gap is 2.11 eV with the supercell's settings. These values leave out spin–orbit coupling, which narrows the ground state's gap by 0.27 eV. Unless it is said below, a deep level stays put while those edges move, so its depth changes by that edge's shift.", "The level (+2/0) takes more than one electron at once (negative U), and there the charge +1 lies 0.16 eV higher. The level (0/−2) is where those two charges cross, but the charge −1 may be stable between them, since its hole might trap itself in so polar a crystal, and no distortion that would trap it was calculated. The charge of 0 may not be stable at all, since the state at a charge of −1 may lie lower. The level (−2/−4) is where those two charges cross, but the charge −3 may be stable between them, since not every starting structure settled in the search for a distortion that traps its hole. The charge of −2 may not be stable at all, since the state at a charge of −3 may lie lower.", "At a charge of −4, one S atom nearby moves 1.2 Å away from the site, and then has 6 Tl at 2.83 to 3.38 Å. At a charge of −2, its 4 nearest S (at first 2.13 Å away) move by up to 0.8 Å outwards and 0.3 Å inwards, and two S have formed a bond of 2.09 Å. At a charge of 0, one S atom nearby moves 1.5 Å towards the site, and then has 2 S at 2.07 Å, while one other S atom moves 1.2 Å away from the site. At a charge of +2, one S atom nearby moves 2.0 Å, into the empty site, and then has 3 S at 2.06 Å.", "At a charge of +2 the defect can capture an electron from the conduction-band bottom, which frees 1.56 eV. The atoms then rearrange, by 36.7 amu^½ Å in mass-weighted distance, and give 1.11 eV to phonons, so the emission peaks at 0.45 eV. Of that relaxation, 0.18 eV is the correction for the cell's size, mostly for the ions' polarisation beyond it. The motion and its forces are only those within the cell. An atom moves by 1.5 Å or more, so that distance is too long if a like site lies nearer. By the forces that set off that motion, the phonons' mean energy is 16 meV, and so the Huang–Rhys factor is 68. That makes the band 0.32 eV wide at half its height in the cold, and 0.57 eV at 300 K. The two states' parabolas cross 0.05 eV up, which is the classical barrier to capture without light. Any error in HSE06's gap passes into these energies. This capture is at the level (+2/+1), 0.88 eV above the valence-band top and 1.56 eV below the conduction-band bottom. That isn't among the levels above, since the state at a charge of +1 misses being stable by 0.16 eV where it comes nearest. In that state, with one unpaired electron and 68% of the atoms' spin on four S and one Tl, one S atom nearby moves 1.6 Å towards the site, and then has 2 S at 2.01 to 2.04 Å, while one other S atom moves 1.2 Å away from the site. One pair of parabolas doesn't describe so long a move, so the phonons' energy, the Huang–Rhys factor and the barrier can't be trusted. By these energies so much of what the capture frees goes to phonons that it would hardly give light, so its peak and width are only for information. In our tests in GaN, this method's emission peaks were 0.15 to 0.9 eV too low.", "At a charge of +2, 0 and −2 at least one starting structure didn't settle, or rearranged the whole cell, and is left out. At the higher charges, the vacancy's holes can bond the anions around it in many ways. So further starting structures brought those anions together, or moved one towards the empty site. The most promising new structures, if any, were also relaxed in r²SCAN+rVV10, and count where it finds them clearly lower. A still lower one isn't ruled out. Not every starting structure settled in the search for a distortion that traps a hole at a charge of −4, so a lower state at a charge of −3 may have been missed.", "These further numbers aren't settled. States at a charge of −1 and −3 aren't counted, since a carrier might trap itself more deeply. If they are counted, then by r²SCAN+rVV10's own states, at +2, +1, 0, −1, −2, −3 and −4, the metastable (−1/−2) lies 0.75 eV above the valence-band top, and the metastable (−3/−4) lies 1.06 eV above the valence-band top. At a charge of −3 the search for a trapped hole found one that is bound by 1.60 eV, but without the hole that structure relaxes in PBEsol to 0.30 eV below the counted one at −4. The distortion that traps the hole costs 0.47 eV, so that its light would peak at 0.38 eV.", "With the Fermi level less than 0.34 eV above the valence-band top, or less than 0.97 eV below the conduction-band bottom, its energy is below zero, so it would form until it had pushed the Fermi level back.", "The size correction reaches 1.5 eV, so the energy at a charge of −4 is less sure. At a charge of +2 it has in effect become S on Si's site beside a vacancy of S. No barrier to that change was calculated, so a plain vacancy may persist, with other levels. Only the nearest neighbours are listed, so longer bonds may be left out. In such a compound of Tl, HSE06's gap may be too wide as well as too narrow, and the levels' depths err with it. The edges' error also passes into the formation energies of charged states, and of those with a shallow or localised carrier."], "on_the_method": {"known_error": "This sort of defect wasn't checked systematically, but donors' levels deeper than 0.1 eV were 0.4 eV from measured ones on average, and anion vacancies' 0.6 eV; formation energies were 0.5 eV off for Schottky and Frenkel pairs, nearly all in halides, and a like calculation of neutral oxygen vacancies was 0.8 eV off."}}, "run_times": {"this_property": ["Our DFT code, r²SCAN single point (18 atoms, 24 k-points): 22 s on 4 vCPUs (AMD EPYC).", "Our DFT code, r²SCAN single point (18 atoms, 80 k-points): 15 s on 16 vCPUs (AMD EPYC).", "Our DFT code, r²SCAN single point with band energies, 3 runs (18 atoms, 24 k-points): from 13 s (bands at 27 k-points) to 25 s (bands at 68 k-points) on 16 vCPUs (AMD EPYC), summing to 58 s.", "Our DFT code, HSE06 single point with band energies (18 atoms, 3×3×3 k-mesh, bands at 3 k-points): 2.0 min on 16 vCPUs (AMD EPYC).", "Our DFT code, r²SCAN single point with band energies (18 atoms, 36 k-points, bands at 4 k-points): 28 s on 4 vCPUs (Intel Xeon).", "Our DFT code, r²SCAN DFPT Γ-point phonons, permittivity and Born charges with their ground state (18 atoms, 36 k-points, further k-points of its own for the field's response): 93 s on 16 vCPUs (Intel Xeon).", "Our DFT code, r²SCAN DFPT Γ-point phonons with their ground state (18 atoms, 120 k-points): 92 s on 16 vCPUs (AMD EPYC).", "pydefect, finite-size charge corrections, 56 runs: 2 to 5 s each on 4 vCPUs, summing to 2.4 min.", "Its runs, timed or not, include those on the perfect crystal, and any on an element, but not those behind its hull of competing phases."]}}